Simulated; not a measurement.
{"formula": "CaFe2AsP", "space_group": "I4mm", "property": "magnetic moments under pressure", "method": {"name": "r²SCAN, from cells of slightly less and more volume with the shape and atoms relaxed, at 0 K", "program": "dft", "known_error": "In our tests of r²SCAN on three strongly magnetic metals, the net moment's fall with pressure was within 12% of the measured one in two of them, but three times too small in YFe₂, and in 29 crystals whose d ln m/d ln V was 1 or more, another meta-GGA found no magnetic order in half, and typically differed by a factor of two in the rest."}, "notes": ["The remaining notes are on the crystal's structure and ground state.", "r²SCAN puts the magnetic metals Cr, Fe and Co too low in energy beside many of their compounds, so one that has been made can seem unstable, most of all where that element is among its competing phases.", "In square sheets of Fe in tetrahedra, r²SCAN gives moments that are too large, and often a gap. Real crystals with such sheets are mostly metals, with smaller moments or, as in FeSe and LiFeAs, no magnetic order.", "r²SCAN can give a metal moments that are too large, or that the real one lacks, and can choose the wrong order."], "caution": "The crystal's structure or ground state is in some doubt; see the notes after the results.", "structure": {"cell": {"a": 3.843, "c": 11.767}, "sites": [["Ca", "2a", 0, 0, 0], ["Fe", "4b", 0, 0.5, 0.239], ["As", "2a", 0, 0, 0.3621], ["P", "2a", 0, 0, 0.6343]], "relaxed_in": "r²SCAN", "starting_structure": "a calculated one from the Open Quantum Materials Database"}, "values": {"log_moment_slope_with_log_volume": 0.93, "hydrostatic_bulk_modulus_GPa": 57.6}, "ground_state": {"method": "r²SCAN", "program": "dft", "energy_above_hull_meV_per_atom": 47, "magnetic_order": "antiferromagnetic"}, "notes_on_the_results": {"notes": ["With 2% less and more volume (steps of 0.02 in ln V), and the shape and atoms relaxed, in the same magnetic order, the pressure changes by +1.18 and −1.13 GPa, which is a bulk modulus of 57.6 GPa. Each 1% of volume changes a by 0.19% and c by 0.62%.", "The integral of the spin density's size, which is 1.18 μB per atom, changes by −1.94% when squeezed and by +1.79% when stretched, so d ln m/d ln V is 0.93.", "The remaining notes are on the crystal's structure and ground state.", "In its magnetic order, a distortion strains the crystal by up to 1.8%, which is averaged out in the structure that is given."]}, "run_times": {"this_property": ["r²SCAN relaxation in a fixed cell, 8 runs (10 atoms, 504 k-points, spin-polarised): from 15 s (1 step) to 34 s (4 steps) on 16 vCPUs (AMD EPYC), summing to 3.3 min."]}}